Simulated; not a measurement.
{"formula": "LaMnC", "space_group": "P4/nmm", "property": "magnetocrystalline anisotropy and orbital moments", "method": {"name": "r²SCAN with spin–orbit coupling, in the projected form, by second variation, summed by tetrahedra", "program": "dft", "known_error": "On 20 ferromagnetic metals in our tests, given their measured structures and orders, it had the measured easy direction for 16 and the anisotropy constant within a factor of two for 10, but another order can reverse its sign. r²SCAN has no unique form for spins that can tilt. On 60 random magnets with small cells, in the DFT code but with smearing, older PAW data and coarser k-meshes, the spin–orbit part in its multicollinear form, which we trust less, differed from the projected form's by a median of 21%, and had the other sign for 6. In the projected form, second variation came within 10% of self-consistent runs for 56 of the 58 of those that had both."}, "notes": ["The anisotropy field is 2K/M, the magnetic hardness is √(K/μ₀M²), and the bound on the energy product is for a coercivity as large as that field.", "The anisotropy is for 0 K, and includes the dipolar energy. We haven't tested the orbital moments against measurements.", "The remaining notes are on the crystal's structure and ground state.", "r²SCAN+rVV10 can give a metal moments that are too large, or that the real one lacks, and can choose the wrong order."], "caution": "The crystal's structure or ground state is in some doubt; see the notes after the results.", "values": {"anisotropy_constant_MJ_per_m3": 1.32, "anisotropy_energy_meV_per_magnetic_atom": 0.43, "easy_axis": "c", "direction_is_clear_of_the_k_point_error": true, "anisotropy_field_T": 8.8, "magnetic_hardness_parameter": 3.42, "bound_on_the_energy_product_kJ_per_m3": 28, "spin_magnetisation_T": 0.38, "orbital_moments_μB": {"spins along c": {"La": -0.006, "Mn": 0.017}, "spins along a": {"La": -0.002, "Mn": 0.015}}}, "structure": {"origin_choice": 2, "cell": {"a": 3.416, "c": 8.945}, "sites": [["La", "2c", 0.25, 0.25, 0.2899], ["Mn", "2a", 0.75, 0.25, 0], ["C", "2c", 0.25, 0.25, 0.8754]], "relaxed_in": "r²SCAN+rVV10", "starting_structure": "a calculated one from the Alexandria database"}, "ground_state": {"method": "r²SCAN+rVV10", "program": "dft", "energy_above_hull_meV_per_atom": 50, "magnetic_order": "ferromagnetic", "kind_of_order_is_decided_in_this_method": false}, "notes_on_the_results": {"notes": ["Spin–orbit coupling is added to the collinear state by second variation. In r²SCAN the spin moments within atomic spheres are La −0.07, Mn 1.78, C −0.15 μB.", "The easy axis is c. Spins at right angles to it, along a, cost 0.43 meV per magnetic atom more, so K = 1.32 MJ/m³, to within about 0.02 from the k-points and how they are summed.", "In meV per magnetic atom, the energy along a less that along c is made of +0.49 from spin–orbit coupling in second variation with smearing, +0.01 from removing the smearing and −0.07 from the dipolar fields between the atoms (without a sample's shape). Half the change in each element's spin–orbit energy is La +0.08, Mn +0.40, C +0.00. That splits what two elements cause together equally between them, and would add up to the first part if second order were exact.", "Orbital moments are means over a site's atoms, projected on orthogonalised (Löwdin) atomic orbitals, in second variation, and positive where parallel to the atom's spin.", "The dipolar part is summed over the spin density of the run without spin–orbit coupling. It leaves out each atom's field on itself, taking an atom to be all the points that lie nearest to it.", "In its projected form, r²SCAN sees the spin density only along the direction that is being tested, so a tilt of the spins away from that direction has no exchange field.", "The finest k-mesh has 3,456 points. The directions' energies are summed on it by tetrahedra, which have no smearing but converge more slowly with the k-mesh. The density, the spin and orbital moments and the elements' shares have a Gaussian smearing of 0.1 eV. The PAW data and the cutoff, of 528 eV, are the defaults of the DFT code.", "The remaining notes are on the crystal's structure and ground state.", "The magnetic order is undecided, since the lowest states are too close to rank with confidence."]}, "run_times": {"this_property": ["r²SCAN single point (6 atoms, 432 k-points, spin-polarised): 22 s on 4 vCPUs (Intel Xeon).", "NumPy and SciPy, dipolar sum over the spin density: 4 s on 4 vCPUs (Intel Xeon).", "r²SCAN single point with force-theorem magnetic anisotropy, continued from the converged state (6 atoms, 432 k-points, 3,456-point k-mesh for the non-self-consistent bands, spin-polarised): 3.1 min on 4 vCPUs (Intel Xeon).", "Together these used 14 vCPU-minutes."]}}